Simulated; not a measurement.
{"formula": "YSc3Ir2", "space_group": "Pmc2_1", "property": "orbital make-up of the electronic states", "method": {"name": "r²SCAN, with Löwdin's projections of the states", "program": "our DFT code", "known_error": "In our tests on 61 crystals, our DFT code and VASP agreed within 0.05 eV on a centre and 1 point on a share nine times in ten, but another choice of orbitals often changes a share by 10 to 60% of itself, and typically moves a centre by 0.1 eV, or by 0.3 for an early metal's d and 0.7 for a metal's p."}, "notes": ["Our DFT code projects the states on free atoms' orbitals, made orthogonal by Löwdin's method, and our own script averages over energy, so counts and shares are approximate.", "A shell's centre is the mean energy of the middle 80% of its filled states, over all its element's atoms, and its marks are the means around their 10% and 90% points. Its count includes its share of the bonds, so a formally empty shell has one too.", "Energies are from the Fermi level, and states are counted down to −12 eV, or −17 for Y 4d and Sc 3d. A shell may have gaps between its marks, so its centre is a mean and needn't be a level. Weight in a distant band can pull a mark far out, and the centre too.", "Densities of states are of both spins, and are converged to about 5%, except beside narrow peaks and in dips. Those at the Fermi level are averaged over about 0.1 eV, so beside a steep edge they take in its tail.", "The rest of the states lies in shells that aren't named, such as most elements' outer s, or in no orbital, as between the atoms. Most metals' empty p shells aren't projected on, so their neighbours' counts and shares take in part of that weight.", "The d shells of Y and Sc are wide enough to take in part of the neighbours' states, so their weight in the filled states and at the Fermi level can be too high.", "These states are calculated without spin–orbit coupling, which would split Ir 5d."], "structure": {"cell": {"a": 4.186, "b": 8.624, "c": 6.963}, "sites": [["Y", "2a", 0, 0.0787, 0], ["Sc", "2a", 0, 0.3303, 0.3655], ["Sc", "2b", 0.5, 0.1924, 0.6529], ["Sc", "2b", 0.5, 0.4151, 0.0225], ["Ir", "2a", 0, 0.3578, 0.7619], ["Ir", "2b", 0.5, 0.1518, 0.27]], "relaxed_in": "r²SCAN", "starting_structure": "a calculated one from the Alexandria database"}, "values": {"filled_shells": {"Y 4d": {"electrons_per_atom": 2.1, "centre_eV": -2.3, "lower_mark_eV": -4.0, "upper_mark_eV": -0.2}, "Sc 3d": {"electrons_per_atom": 1.8, "centre_eV": -2.14, "lower_mark_eV": -3.7, "upper_mark_eV": -0.2}, "Ir 5d": {"electrons_per_atom": 8.2, "centre_eV": -2.84, "lower_mark_eV": -3.5, "upper_mark_eV": -2.1}}, "states_at_the_fermi_level_per_eV_per_atom": 0.99, "mean_states_per_eV_per_atom_in_ranges_from_the_fermi_level": {"−1.5 to 0 eV": 0.54, "−0.3 to 0 eV": 0.95, "0 to 0.3 eV": 1.03, "0 to 1.5 eV": 1.0}, "shares_at_the_fermi_level_percent": {"Sc 3d": 57, "Y 4d": 16, "Ir 5d": 6, "the rest": 21}, "states_at_the_fermi_level_per_eV_per_atom_of_its_element": {"Y 4d": 0.95, "Sc 3d": 1.12, "Ir 5d": 0.19}}, "ground_state": {"method": "r²SCAN", "program": "our DFT code", "energy_above_hull_meV_per_atom": 22, "magnetic_order": "none"}, "notes_on_the_results": {"notes": ["Within 1.5 eV of the Fermi level the density of states, per eV and atom and averaged over about 0.1 eV, is highest (1.46) at +1.25 eV. Within 1.5 eV of the Fermi level it is lowest (0.29) at −0.50 eV."]}, "run_times": {"this_property": ["Our DFT code, r²SCAN single point with density of states (12 atoms, 180 k-points, 1,280-point k-mesh for the density of states): 74 s on 16 vCPUs (AMD EPYC)."]}}